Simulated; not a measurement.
{"formula": "SrPt2In", "space_group": "Pmma", "property": "plasma frequency and Fermi velocity", "method": {"name": "r²SCAN", "program": "The DFT code and BoltzTraP2 26.3.1", "known_error": "In our tests on 28 metals, its plasma frequencies missed the measured ones by 13% in the median and were mostly too high, most of all in the magnets Fe and FeSn, at 1.7 and 2.6 times the measured."}, "notes": ["BoltzTraP2 interpolated the bands from 1309 irreducible k-points. The sums over the Fermi surface are at 300 K, without spin–orbit coupling. The plasma frequency is Drude's, unscreened. All electrons are taken to have one mean free path λ, which isn't calculated. Correlations that make electrons heavier are left out."], "values": {"plasma_frequency_eV": 4.77, "rms_fermi_velocity_1e5_m_per_s": 6.48, "resistivity_times_mean_free_path_1e-16_ohm_m2": 14.9, "lowest_plasma_frequency_eV": 4.21, "highest_plasma_frequency_eV": 5.22, "resistivity_times_mean_free_path_along_best_axis_1e-16_ohm_m2": 12.3, "resistivity_times_mean_free_path_along_worst_axis_1e-16_ohm_m2": 19.5}, "structure": {"cell": {"a": 5.659, "b": 4.383, "c": 7.335}, "sites": [["Sr", "2e", 0.25, 0, 0.282], ["Pt", "2b", 0, 0.5, 0], ["Pt", "2e", 0.25, 0, 0.8684], ["In", "2f", 0.25, 0.5, 0.6562]], "relaxed_in": "r²SCAN", "starting_structure": "a calculated one from the Alexandria database"}, "ground_state": {"method": "r²SCAN", "program": "dft", "energy_above_hull_meV_per_atom": 95, "magnetic_order": "none"}, "notes_on_the_results": {"notes": ["The plasma frequency is 5.22 eV along a, 4.84 along b and 4.21 along c, with a root mean square of 4.77. On their own k-mesh, these sums have 0.47 states per eV and atom at the Fermi level.", "The resistivity times λ is 12.3 × 10⁻¹⁶ Ω m² along a, 14.6 along b and 19.5 along c, with a harmonic mean of 14.9."]}, "run_times": {"this_property": ["r²SCAN single point with band energies (8 atoms, 240 k-points, bands at 81 k-points): 24 s on 4 vCPUs (Intel Xeon).", "r²SCAN single point with band energies, 6 runs (8 atoms, 240 k-points): from 5 s (bands at 200 k-points) to 26 s (bands at 320 k-points) on 16 vCPUs, summing to 99 s.", "BoltzTraP2, band interpolation and Boltzmann transport, 4 runs (8 atoms, 6 bands): from 9 s (81 irreducible k-points) to 16 s (1,309 irreducible k-points) on 4 vCPUs (AMD EPYC), summing to 45 s.", "Together these used 31 vCPU-minutes."]}}